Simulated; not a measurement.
{"formula": "Bi2Cu2Al2S3Cl8", "space_group": "P6_3/m", "property": "refractive index and optical absorption", "method": {"name": "r²SCAN+rVV10 by independent particles, moved to HSE06's gap, without excitons, local fields, phonons or spin–orbit coupling", "program": "dft", "known_error": "In our tests on 54 crystals with direct gaps over 1.2 eV, it missed the refractive index measured below the gap by 3% on average, while Abbe numbers were about a quarter too high, and absorption near the edge was often only half the measured."}, "notes": ["Local fields would lower the index and the absorption most for light polarised perpendicular to its layers. In our tests on four layered semiconductors, that index less the one within the layers was 0.2 to 0.6 too high, so a large birefringence may be half the real one, and a small one many times too small or of the wrong sign. If p, d or f levels of Bi form a band edge, spin–orbit coupling mixes them, which can brighten a weak or forbidden transition, though not one that parity forbids, and can shrink the spread between polarisations.", "The onsets share the error of HSE06's gap. In our tests on 56 compounds of Tl, Pb or Bi, HSE06 without spin–orbit coupling missed the measured gap by 0.5 eV on average, and was usually too wide.", "The remaining notes are on the crystal's structure and ground state.", "r²SCAN+rVV10 puts Cu's and Ag's filled d levels too high, so such a compound's gap is typically 1 to 2 eV too narrow, and can close.", "With spin–orbit coupling a gap in r²SCAN+rVV10 is usually too narrow, so it needn't be nearer the real one than the gap without."], "caution": "Some of these results are doubtful; see the notes after them.", "structure": {"cell": {"a": 6.538, "c": 22.747}, "sites": [["Bi", "4f", "1/3", "2/3", 0.6738], ["Cu", "2a", 0, 0, 0.25], ["Cu", "2c", "1/3", "2/3", 0.25], ["Al", "4f", "1/3", "2/3", 0.0775], ["S", "6h", 0.3532, 0.0203, 0.25], ["Cl", "4f", "1/3", "2/3", 0.515], ["Cl", "12i", 0.0871, 0.7592, 0.1146]], "relaxed_in": "r²SCAN+rVV10", "starting_structure": "a calculated one from the Materials Project"}, "values": {"refractive_index_at_long_wavelengths": 2.2, "electronic_permittivity": 4.84, "refractive_index_at_589_nm": 2.37, "refractive_index_at_589_nm_by_polarisation": {"across c": 2.46, "along c": 2.18}, "birefringence_at_long_wavelengths": 0.16, "birefringence_at_589_nm": 0.273, "abbe_number": null, "onset_of_direct_absorption_at_1_per_μm_eV": 2.61, "onset_above_band_gap_eV": 0.34, "onset_of_direct_absorption_at_10_per_μm_eV": 2.96, "direct_absorption_at_589_nm_per_μm": 0, "efficiency_of_an_ideal_solar_cell_0.5_μm_thick_by_direct_absorption_percent": 9.1}, "ground_state": {"method": "r²SCAN+rVV10", "program": "dft", "energy_above_hull_meV_per_atom": 8, "magnetic_order": "none"}, "notes_on_the_results": {"notes": ["Every transition is moved up by 0.83 eV, which makes the least direct gap 2.27 eV, as in HSE06. That is also its band gap.", "The transition across r²SCAN+rVV10's least direct gap, at Γ, is forbidden or nearly so: its Kane energy 2|p|²/m is under 0.01 eV. The first transition at that point whose mean Kane energy is 1 eV or more lies 0.37 eV higher.", "Direct absorption that is under 1 per μm, but can still matter in a thick piece, begins at the least direct gap of 2.27 eV.", "Some polarisation reaches 1 per μm at 2.60 eV, and at 3.39 eV all of them do, a spread of 0.78 eV. By axis, it is first reached at 2.60 eV across c and 3.39 eV along c.", "Up to 9 eV, the mean ε₂, smoothed by 0.1 eV, has peaks of 2.8 at 3.3 eV, 5.4 at 4.5 eV and 6.8 at 6.0 eV.", "The mean index rises by 0.2474 from 656 to 486 nm, for an Abbe number of 5.5, which doesn't count, since the crystal absorbs at or near those wavelengths.", "Sunlight (AM1.5G) offers 9.4 mA/cm² above the band gap of 2.27 eV, of which a film 500 nm thick on a mirror, with no reflection at its front, absorbs 5.0. With only the radiative loss of a perfect absorber with that gap, a film's efficiency would be 9.1%.", "Spin–orbit coupling, which is left out, narrows the least direct gap by 0.72 eV, and may move the onsets by as much. The absorption at 589 nm could then be much stronger. A solar cell's efficiency could be far from this one.", "The remaining notes are on the crystal's structure and ground state.", "The ground state's band edges weren't searched for again with spin–orbit coupling, so its gap with that may be too wide."]}, "run_times": {"this_property": ["HSE06 single point with band energies (34 atoms, 16 k-points, bands at 4 k-points): 34 s on 32 vCPUs (AMD EPYC).", "r²SCAN+rVV10 single point with independent-particle optics (34 atoms, 50 k-points, 301 bands, k·p interpolation between the k-points): 50 s on 16 vCPUs (AMD EPYC).", "r²SCAN+rVV10 single point with independent-particle optics (34 atoms, 50 k-points, 1 k-point for the optics, 50 empty bands): 40 s on 16 vCPUs (AMD EPYC).", "Together these used 42 vCPU-minutes."]}}